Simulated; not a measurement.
{"formula": "RbKV2Br8", "space_group": "R-3", "property": "refractive index and optical absorption", "method": {"name": "r²SCAN+U+rVV10 by independent particles, moved to HSE06's gap, without excitons, local fields, phonons or spin–orbit coupling", "program": "dft", "known_error": "We have no test on magnets, and in our tests on 54 other crystals with direct gaps over 1.2 eV, it missed the refractive index measured below the gap by 3% on average."}, "notes": ["In a magnet one shift for all transitions is crude, and those within an ion's own shell, which colour many such crystals, are missing.", "The onsets share the error of HSE06's gap. In our tests on 44 magnetic insulators of 3d metals, HSE06 missed the measured gap, mostly an edge of absorption, by 0.7 eV on average, and was usually too wide.", "Coordinates of k are in the reciprocal axes of the conventional cell.", "The remaining notes are on the crystal's structure and ground state.", "In our tests on five chlorides and bromides, the gap in r²SCAN with a U was up to 1.5 eV too narrow.", "r²SCAN+U+rVV10 can choose the wrong magnetic order, or give one to a crystal that really has none."], "caution": "The crystal's structure or ground state is in some doubt; see the notes after the results.", "values": {"refractive_index_at_long_wavelengths": 1.78, "electronic_permittivity": 3.17, "refractive_index_at_589_nm": 1.84, "refractive_index_at_589_nm_by_polarisation": {"across c": 1.84, "along c": 1.83}, "birefringence_at_long_wavelengths": 0.002, "birefringence_at_589_nm": 0.003, "abbe_number": 17, "onset_of_direct_absorption_at_1_per_μm_eV": 3.25, "onset_above_band_gap_eV": 0.03, "onset_of_direct_absorption_at_10_per_μm_eV": 3.39, "direct_absorption_at_589_nm_per_μm": 0, "efficiency_of_an_ideal_solar_cell_0.5_μm_thick_by_direct_absorption_percent": 2.2}, "structure": {"cell": {"a": 7.073, "c": 28.857}, "sites": [["Rb", "3a", 0, 0, 0], ["K", "3b", 0, 0, 0.5], ["V", "6c", 0, 0, 0.2567], ["Br", "6c", 0, 0, 0.3388], ["Br", "18f", 0.0104, 0.3897, 0.5635]], "relaxed_in": "r²SCAN+U+rVV10 (U = 1 eV on V)", "starting_structure": "a calculated one from the Alexandria database"}, "ground_state": {"method": "r²SCAN+U+rVV10", "program": "dft", "energy_above_hull_meV_per_atom": 81, "magnetic_order": "ferromagnetic", "kind_of_order_is_decided_in_this_method": false}, "notes_on_the_results": {"notes": ["Every transition is moved up by 1.16 eV, which makes the least direct gap 3.23 eV, as in HSE06. That is also its band gap, to within 0.02 eV.", "The transition across r²SCAN+U+rVV10's least direct gap, at the zone-boundary point k = (0, 0.5, 1), is forbidden or nearly so: its Kane energy 2|p|²/m is under 0.01 eV. The first transition at that point whose mean Kane energy is 1 eV or more lies 2.33 eV higher.", "The polarisations' onsets lie close together: their spread, from where one reaches 1 per μm to where all do, is 0.01 eV.", "Up to 10 eV, the mean ε₂, smoothed by 0.1 eV, has 7 peaks, of which the lowest in energy and the most prominent are 1.2 at 3.5 eV, 3.5 at 6.3 eV, 3.2 at 7.1 eV and 2.5 at 7.9 eV.", "The remaining notes are on the crystal's structure and ground state.", "The magnetic order is undecided, since the lowest states are too close to rank with confidence.", "The gap depends on the order: in r²SCAN+U+rVV10 and on the same k-points, another state, with opposed spins and no net moment, has a gap that is 0.13 eV wider."]}, "run_times": {"this_property": ["HSE06 single point with band energies (12 atoms, 25 k-points, bands at 4 k-points, spin-polarised): 43 s on 16 vCPUs (Intel Xeon).", "r²SCAN+U+rVV10 single point with independent-particle optics (12 atoms, 108 k-points, 134 bands, k·p interpolation between the k-points, spin-polarised): 27 s on 16 vCPUs (Intel Xeon).", "r²SCAN+U+rVV10 single point with independent-particle optics (12 atoms, 108 k-points, 1 k-point for the optics, 35 empty bands, spin-polarised): 67 s on 16 vCPUs (Intel Xeon).", "Together these used 37 vCPU-minutes."]}}